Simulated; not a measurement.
{"film": "amorphous In–Ga–Zn oxide (In:Ga:Zn = 3:2:1)", "defect": "an oxygen vacancy", "series": "Oxygen vacancies in amorphous In–Ga–Zn oxide (In:Ga:Zn = 3:2:1), from site to site", "method": "Plane-wave PAW DFT in our DFT code, at the one k-point (¼, ¼, ¼) and at the film's own fixed lattice. r²SCAN found the structures, with the middle of a smooth cutoff at 330 eV in the searches and then at 540 eV. HSE06, DD-PBE0 and HISS are single points at those structures, at 510 eV. DD-PBE0 has 1/ε∞ = 0.267 of exact exchange, by the film's calculated ε∞, and HISS is a double range-separated hybrid. An even number of electrons was relaxed without spin, and then tested for a lower magnetic state in r²SCAN, but in the hybrids only at saddles with a narrow gap. \"HSE06, relaxed\" is no single point, but has each structure converged again in HSE06. At each charge DFT relaxed starting structures about the site, and for a full shell that stayed there a learned potential proposed more. The lowest form at the site was taken, which needn't be the lowest in the cell. Where hops were searched, it then settled, step by step, into any lower minimum that it reaches with its electrons kept, either over less than 0.2 eV or, if that minimum is no hop away, by a way no higher than its lowest hop. Values are for the settled form unless they say otherwise. A vacancy lies at that O site of the perfect film which is left over when all O are matched to those by the least movement, so it can move while trapped electrons stay on some of the same metals. An ionised one often settles at another site, and its main level then includes that move. Annealing, which wasn't done, would let an ionised one find lower sites and the glass close up further about it, and so raise its levels. A formation energy has the Fermi level at the conduction edge, counts O from ½O₂ and H from ½H₂ at rest, and has Kumagai and Oba's correction for a charge's images. A level (q/q′) is the Fermi level at which those charges tie. Levels are counted from the same method's conduction edge in the perfect cell, with its atoms at rest, so a negative one is in the gap and a positive one in the band. That edge is at Γ, from a 2×2×2 mesh. Electrons that spread over more than a quarter of the atoms are the band's, and give no value. Atoms' shares and charges, lengths and harmonic wavenumbers are r²SCAN's. A free energy adds the ideal gas and three modes for each atom that comes or goes, and no other change in the film's vibrations or edges. To see whether the glass itself had relaxed, each full shell's form was undone, with any missing O put back in the best of up to 25 holes. A form one hop away wasn't, and may include such a gain. It's the end of one of the lowest few hops, and others may end lower. In, Ga and Zn count as bonded to O within 2.65, 2.35 and 2.5 Å, and to H within 2.45, 2.2 and 2.25. A bond to O is broken or made if it passes that by 0.15 Å on both sides. Coordinates are in Å from the O, the vacant site, the H or the middle of two H.", "film's_making": "The film is modelled by 8 cubic, periodic and stoichiometric cells of 174 atoms, with no surface and no hydrogen of their own. A learned potential cooled each from a melt, at 10 K/ps from 1,900 to 700 K, at no pressure. r²SCAN relaxed the cells to zero pressure, though a cube keeps a shear stress of about 1 GPa, and aged them: it put a vacancy (neutral, and +2) or a proton at each O, or a hydride beside each metal atom, relaxed, undid that and relaxed again, and kept any form that was over 0.04 eV lower with no O–O or metal–metal bond. A wider search can still find lower ones. A sputtered or ALD film isn't made so, and its structure may differ.", "known_errors": "At 34 sites r²SCAN's search was repeated with twice the effort and another seed. Of their 60 forms, 49 kept their energy within 0.05 eV. Seven came out lower, by up to 0.4 eV (about 30% of r²SCAN's gap), and four higher, by up to 0.75. Forms in five compositions were relaxed again in cells eight times as large, in r²SCAN at the lower cutoff and with no new search. Some bare vacancies then gave their electrons to the band, and fell by 0.4 to 1.5 eV (30% of r²SCAN's gap or more), so the small cell can hold forms that a film wouldn't. They were all three neutral ones whose filled level lay within 0.3 eV of the conduction edge, three of 13 from there to 0.7, and seven of nine at +1 within 0.6, but none of 13 deeper forms. With electrons kept at the defect, 39 levels moved by 0.05 eV (root mean square; 4% of that gap), and 81 formation energies by 0.06, but 20 others, in which more than five atoms move over 0.5 Å, by 0.18 (15%). At the same structures, 16 r²SCAN levels differed in VASP by 0.04 eV, and 40 formation energies by 0.07 (root mean squares; 3 and 5% of the gap). From each method's conduction edge, 29 levels lay on average 0.57 eV higher in r²SCAN than in the RPA with G₀W₀'s edge, and 0.40 higher in HSE06 (19 and 14% of G₀W₀'s gap). DD-PBE0's and HISS's differed from the RPA's by 2 and 5% of it (root mean squares), though their gaps are 17% wider. Where the ionised vacancy barely stays at its site, how far it settles depends on the search. ", "lab_check": "We found no measured thermodynamic level or formation energy of this defect in an amorphous film, so those and their trends with composition are unchecked. In crystalline ZnO, each method makes the vacancy deep, with no stable +1 charge, as is observed. Its filled level's depth there was 32% (1.0 eV) less than its absorption peak's energy in HSE06, which misses our bar of 0.8 eV, and 9 to 11% less in DD-PBE0 and HISS. With no bar set, 53 neutral vacancies' filled levels in amorphous InGaZnO₄ were compared with the mean optical depths of states in two sorts of transistor, which were put down to vacancies only by comparison with DFT. On average HSE06's were 17 and 31% too shallow, DD-PBE0's 36 and 13% too deep, and HISS's within 15%. HSE06's gap of amorphous InGaZnO₄ is 21% under measured ones, and DD-PBE0's and HISS's are 8 to 9% over.", "cell": {"atoms": "In36 Ga24 Zn12 O102", "side_Å": 13.09, "film's_density_g/cm³": 6.15}, "site": "cell 6, site 85 (In3), an O that was chosen at random, apart from its cell's others", "that_O_in_the_perfect_film": {"its_metals_(and_how_many_O_each_has)": "In at 2.08 Å (5 O), In at 2.10 Å (5 O), In at 2.15 Å (6 O)", "Bader_charge_e": -1.3, "electron's_potential_energy_over_the_mean_at_O_eV": 0.5, "atoms_within_3.5_Å_xyz": "O 0.00 0.00 0.00; In -0.93 0.90 1.63; In 0.98 -1.80 -0.46; In -0.51 1.40 -1.54; O -1.41 2.44 0.25; O -0.21 -1.96 -2.13; O -2.38 0.32 -1.72; Ga -1.96 -1.49 -1.67; O 2.83 -0.89 -0.31; O 0.49 -2.82 1.35; O -2.33 -2.27 -0.08; O 1.35 2.45 -1.70; O 0.33 2.49 2.31; Ga 3.23 -0.09 1.24; Zn 0.87 -1.64 2.93; O -0.52 -0.24 3.44; O -3.00 0.35 1.74"}, "cell's_gap_eV": {"r²SCAN": 1.32, "HSE06": 2.42, "DD-PBE0": 3.28, "HISS": 3.38, "HSE06, relaxed": 2.48}, "calculated_static_permittivity_in_the_correction": 14.0, "charges": [{"charge": "+2", "starting_structures": "29, of which 3 went to another place or bonding", "has_settled_at_another_O_site": {"its_metals_(and_how_many_O_each_has)": "Ga at 1.82 Å (4 O), In at 2.07 Å (5 O), In at 2.27 Å (5 O)", "Bader_charge_e": -1.3, "electron's_potential_energy_over_the_mean_at_O_eV": 0.38}, "from_the_chosen_site_Å": 4.69, "film's_change": {"furthest_move": "O by 2.58 Å", "move_over_0.5_Å": "4 O, 1 In and 1 Ga", "bonds_broken": "2 In–O and 2 Zn–O", "bonds_made": "4 In–O and 1 Zn–O"}, "atoms_within_3.5_Å_xyz": "O 1.19 0.10 -1.49; Ga 1.04 0.81 1.93; O 0.31 2.26 1.09; In 0.61 2.05 -1.38; O -1.42 -1.13 -1.80; In -1.93 -1.71 0.25; O 2.41 -0.13 1.13; O -1.52 2.03 -1.16; Zn 0.43 -1.41 -2.45; In 2.87 -0.86 -0.82; O 0.21 -0.26 3.11; O -2.99 -0.19 1.18; O -0.62 -3.22 0.67; O 1.48 -2.73 -1.26", "formation_energy_eV": {"r²SCAN": 2.11, "HSE06": 2.2, "DD-PBE0": 2.96, "HISS": 3.16, "HSE06, relaxed": 2.29}, "of_which_the_images'_correction_in_r²SCAN_eV": 0.27, "formation_energy_at_the_chosen_site,_before_it_settles_eV": {"r²SCAN": 3.56, "HSE06": 3.83, "DD-PBE0": 4.63, "HISS": 5.07, "HSE06, relaxed": 3.92}}, {"charge": "+1", "starting_structures": "2, of which 1 gave electrons to the conduction band", "trapped_electrons": {"of_the_highest_filled_level": "In with 4 O has 25% (and gains 0.41 e), In with 4 O has 8% (and gains 0.18 e), In with 5 O has 5% (and gains 0.11 e)", "closest_of_those_metals": "In–In at 3.43 Å, against 3.24 in the perfect film"}, "film's_change": {"furthest_move": "In by 0.20 Å"}, "trapped_electrons'_Kohn–Sham_level_eV": {"r²SCAN": -0.47, "HSE06": -0.93, "DD-PBE0": -1.69, "HISS": -1.42, "HSE06, relaxed": -0.97}, "formation_energy_eV": {"r²SCAN": 3.81, "HSE06": 3.83, "DD-PBE0": 4.24, "HISS": 4.61, "HSE06, relaxed": 3.88}, "of_which_the_images'_correction_in_r²SCAN_eV": 0.12}, {"charge": "0", "starting_structures": "34, of which 2 gave electrons to the conduction band", "trapped_electrons": {"of_the_highest_filled_level": "In with 4 O has 25% (and gains 0.75 e), In with 4 O has 11% (and gains 0.33 e)", "closest_of_those_metals": "In–In at 3.36 Å, against 3.91 in the perfect film"}, "film's_change": {"furthest_move": "In by 0.40 Å"}, "atoms_within_3.5_Å_xyz": "In -0.73 0.65 1.38; In 0.91 -1.73 -0.34; In -0.53 1.46 -1.70; O -1.33 2.34 0.14; O -0.17 -1.84 -2.10; O 2.74 -0.77 -0.32; O -2.33 0.30 -1.71; Ga -1.96 -1.52 -1.70; O 0.47 -2.86 1.42; O 1.34 2.42 -1.70; O -2.31 -2.29 -0.09; O 0.32 2.38 2.28; O -2.91 0.33 1.67; Ga 3.23 -0.07 1.26", "trapped_electrons'_Kohn–Sham_level_eV": {"r²SCAN": -0.56, "HSE06": -1.08, "DD-PBE0": -1.84, "HISS": -1.56, "HSE06, relaxed": -1.15}, "formation_energy_eV": {"r²SCAN": 3.66, "HSE06": 3.45, "DD-PBE0": 3.5, "HISS": 3.93, "HSE06, relaxed": 3.45}, "a_lower_form_one_hop_away": {"hop": "the vacancy moves", "barrier_in_r²SCAN_eV": 1.97, "formation_energy_eV": {"r²SCAN": 3.31, "HSE06": 3.16, "DD-PBE0": 3.21, "HISS": 3.59, "HSE06, relaxed": 3.15}}}], "level_(+2/0)_from_the_conduction_edge_eV": {"r²SCAN": 0.77, "HSE06": 0.63, "DD-PBE0": 0.27, "HISS": 0.38, "HSE06, relaxed": 0.58}, "that_level_with_the_lower_forms_one_hop_away_eV": {"r²SCAN": 0.6, "HSE06": 0.48, "DD-PBE0": 0.13, "HISS": 0.22, "HSE06, relaxed": 0.43}, "stable_charge_at_the_conduction_edge,_before_any_hop": {"r²SCAN": "+2", "HSE06": "+2", "DD-PBE0": "+2", "HISS": "+2", "HSE06, relaxed": "+2"}, "those_methods_agree_on_it": true, "levels_with_every_charge_at_the_chosen_site_eV": {"(+2/0)": {"r²SCAN": 0.05, "HSE06": -0.19, "DD-PBE0": -0.56, "HISS": -0.57, "HSE06, relaxed": -0.24}, "(+2/+1)": {"r²SCAN": 0.25, "HSE06": -0.01, "DD-PBE0": -0.39, "HISS": -0.46, "HSE06, relaxed": -0.04}, "(+1/0)": {"r²SCAN": -0.15, "HSE06": -0.38, "DD-PBE0": -0.74, "HISS": -0.68, "HSE06, relaxed": -0.43}}, "correlation_energy_U_there,_the_second_electron's_level_less_the_first's_eV": {"r²SCAN": -0.4, "HSE06": -0.37, "DD-PBE0": -0.35, "HISS": -0.22, "HSE06, relaxed": -0.39}, "repeats": [{"method": "Exact exchange with RPA correlation in our DFT code, on r²SCAN's orbitals, with a screening cutoff of 200 eV and at the same k-point and structures. The program warns of so coarse a mesh, but in one InGaZnO₄ cell a 2×2×2 one moved a level and two barriers by under 0.01 eV (about 1% of a barrier). The gap and the edge are G₀W₀'s, on r²SCAN, with a 2×2×2 mesh and a screening cutoff of 100 eV, and the images' correction is r²SCAN's.", "cell's_gap_eV": 2.74, "level_(+2/0)_from_the_conduction_edge_eV": 0.3}], "notes": ["At charge +1, in r²SCAN, the highest filled level lies over the conduction edge or within 0.6 eV of it, so in a larger cell the band may take its electrons."], "note_on_the_runs": "A run of rough relaxations has up to four, with the time of all and the steps of the longest.", "run_times": ["rough r²SCAN relaxations of a search, in our DFT code, 26 runs (173 to 174 atoms): 59 to 714 s each on 8 vCPUs (AMD EPYC).", "relaxations with a learned potential, and not DFT, 2 runs (173 atoms): 7 s each on one shared H100.", "rough r²SCAN relaxations of a search, in our DFT code, 16 runs (173 to 174 atoms): 150 to 1,558 s each on 4 vCPUs (AMD EPYC, Intel Xeon).", "r²SCAN relaxation and single point, in our DFT code, 5 runs (173 to 174 atoms): 185 to 621 s each on 8 vCPUs (AMD EPYC, Intel Xeon).", "single points in HSE06, DD-PBE0, HISS, with the search for lower states, in our DFT code, 4 runs (173 atoms): 42 to 101 s each on one H100.", "HSE06 relaxation and single point, in our DFT code, 4 runs (173 atoms): 24 to 58 s each on one H100.", "the molecule O₂ in each method, in our DFT code (2 atoms): 291 s on 8 vCPUs (AMD EPYC).", "r²SCAN force constants by finite differences, in our DFT code (174 atoms): 183 s on 8 vCPUs (AMD EPYC).", "single point with r²SCAN, then GW, in our DFT code (174 atoms): 44 s on one H100.", "single point with r²SCAN, then the RPA, in our DFT code, 2 runs (173 atoms): 103 to 105 s each on one H100.", "single points in HSE06, DD-PBE0, HISS, with the search for lower states, in our DFT code (174 atoms): 38 s on one H200.", "HSE06 relaxation and single point, in our DFT code (174 atoms): 22 s on one H200.", "single points in r²SCAN, HSE06, DD-PBE0, HISS, with the search for lower states, in our DFT code (174 atoms): 124 s on one H200.", "single points in HSE06, with the search for lower states, in our DFT code (174 atoms): 36 s on one H200."]}